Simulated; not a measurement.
{"formula": "C12H12HoNaO12", "space_group": "C222_1", "property": "Bader charges", "method": {"name": "r²SCAN+rVV10, with Bader's analysis of the density", "program": "our DFT code", "known_error": "In our tests on ten compounds of lanthanides with 4f in the core, our DFT code's charge on the lanthanide was 0.03 to 0.08 e higher than VASP's, and no other element's differed by more."}, "notes": ["Sites are numbered by element in the order of the structure's list, and are given only where an element's atoms differ by 0.05 e or more.", "A Bader charge is not an oxidation state: in a salt it's usually smaller, and in an alloy it also counts how the atoms share the space.", "Our own script averages the atoms' charges, and gives any maximum of the density on a bond between two like atoms of a non-metal or metalloid to those atoms.", "The remaining notes are on the crystal's structure and ground state.", "Ho is calculated as trivalent, with its 4f electrons held in the core, so their moment and levels are left out. Its PAW file is pslibrary's, regenerated with an added f projector that was set by agreement with VASP.", "The gap in r²SCAN+rVV10 is usually too narrow, but the 4f levels that are left out, above all Pr's and Tb's, can really lie inside a wide gap, and make the real one narrower still."], "values": {"mean_charges_e": {"Na": 0.91, "Ho": 2.3, "H": 0.36, "C": 0.64, "O": -1.27}, "charges_of_unlike_sites_e": {"H1": 0.6, "H2": 0.65, "H3": 0.62, "H4": 0.12, "H5": 0.07, "H6": 0.1, "C1": 1.68, "C2": -0.02, "C3": -0.03, "C4": 1.66, "C5": 0.48, "C6": 1.75, "C7": -0.01, "C8": -0.01, "O1": -1.24, "O2": -1.27, "O3": -1.23, "O4": -1.28, "O5": -1.29, "O6": -1.32}, "mean_basin_volumes_Å3": {"Na": 8.7, "Ho": 12.4, "H": 4.0, "C": 8.3, "O": 16.3}}, "structure": {"cell": {"a": 6.774, "b": 30.247, "c": 7.364}, "sites": [["Na", "4b", 0, 0.1421, 0.25], ["Ho", "4b", 0, 0.6957, 0.25], ["H", "8c", 0.1204, 0.1037, 0.5957], ["H", "8c", 0.1101, 0.3499, 0.3855], ["H", "8c", 0.1081, 0.0983, 0.912], ["H", "8c", 0.2232, 0.2919, 0.2287], ["H", "8c", 0.1841, 0.0302, 0.7612], ["H", "8c", 0.1841, 0.0521, 0.2433], ["C", "4b", 0, 0.4155, 0.25], ["C", "4b", 0, 0.4648, 0.25], ["C", "4b", 0, 0.5567, 0.25], ["C", "4b", 0, 0.6056, 0.25], ["C", "8c", 0.0918, 0.2869, 0.3124], ["C", "8c", 0.1093, 0.2434, 0.4128], ["C", "8c", 0.1787, 0.4663, 0.7458], ["C", "8c", 0.1783, 0.488, 0.2561], ["O", "8c", 0.0098, 0.1007, 0.5134], ["O", "8c", 0.0439, 0.242, 0.5714], ["O", "8c", 0.0769, 0.3209, 0.445], ["O", "8c", 0.1595, 0.3952, 0.2847], ["O", "8c", 0.1617, 0.3732, 0.7556], ["O", "8c", 0.1848, 0.2108, 0.331]], "relaxed_in": "r²SCAN+rVV10", "starting_structure": "a measured one from the Crystallography Open Database"}, "ground_state": {"method": "r²SCAN+rVV10", "program": "our DFT code", "energy_above_hull_meV_per_atom": 132, "magnetic_order_without_4f_moments": "none"}, "notes_on_the_results": {"notes": ["The basins leave out 3% of the cell, where the density is under 0.001 electrons per bohr³."]}, "run_times": {"this_property": ["Our DFT code, r²SCAN+rVV10 single point with Bader charges (76 atoms, 60 k-points): 77 s on 16 vCPUs (AMD EPYC)."]}}